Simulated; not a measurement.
{"material": "amorphous Al₀.₅Si₀.₅O₁.₀₇N₀.₄₆ on Ga₂AsP", "family": "amorphous insulators on silicon, germanium and other cubic channels", "design": {"channel": "Ga2AsP", "host": "Si", "guest": "Al", "share": 0.5, "nitrogen": 0.3}, "what": "one cell of amorphous Al₀.₅Si₀.₅O₁.₀₇N₀.₄₆", "formula": "Al25N23O53Si25", "method": "Quenched from the melt with the learned potential PET-MAD, which also gave the vibrations, and relaxed with its cell in r²SCAN (our DFT code). The gap with vibrations is from one snapshot, so its difference from the gap at rest is noisy. A gap is at Γ. It passes over one filled level for every 20 anions, and up to as many empty ones that are spread over fewer than ten atoms. The optical permittivity is from r²SCAN in VASP.", "check_against_measurements": {"summary": "This method failed its check, against internal photoemission from one group on 12 channels and photoemission from seven groups on silicon. Between channels, a change in the insulator's conduction edge over the channel's valence edge was 0.68 eV off (root mean square), where 0.5 was allowed and predicting no change gives 0.70. A change of insulator was 0.69 eV off for electrons, against 0.64, and 0.87 for holes, against 0.92. Without silica, both were about twice as far off as predicting no change. Against internal photoemission, the conduction edges of insulators other than silica lay 0.5 eV too low on silicon, on average, and 0.5 eV too high on germanium. Barriers for holes were 0.7 eV too high on average, and Al₂O₃'s and HfO₂'s on silicon 0.9 to 2.3 eV too high. Nine of the alloy channels weren't compared, SiGe among them. The channel's gap, which the barrier for electrons subtracts, is unchecked, as are the density, the permittivity and the bonds.", "properties": {}}, "caveats": ["By our own rule, a cell is partly crystallised if its cations' strongest Bragg peak is over half a perfect crystal's. Glassy ones have 0.15 to 0.4 of it, and some lie between.", "The hybrid's gaps of these glasses can miss those of real films by about 2 eV either way. Silica's is 9.9 eV against a measured 8.9 (Afanas'ev and Stesmans, 2000)."], "quench_ps": 13.8, "partly_crystallised": false, "density_g_cm3": 2.52, "optical_permittivity_zz": 2.721, "gap_ev": {"r2scan": 3.477, "hse06": 4.35, "dielectric_dependent_pbe0": 6.112, "dielectric_dependent_pbe0_with_vibrations": 6.186}, "cations": {"Al": {"anions_around": 4.28, "median_bond_angstrom": 1.835}, "Si": {"anions_around": 4.0, "median_bond_angstrom": 1.682}}, "largest_force_left_ev_angstrom": 0.023, "structure_from_learned_potential": {"lattice_angstrom": [[11.907, 0.0, 0.0], [0.0, 11.907, 0.0], [0.0, 0.0, 11.907]], "sites_fractional": [["O", 0.6135, 0.655, 0.9501], ["N", 0.2174, 0.7812, 0.0549], ["Si", 0.7494, 0.2642, 0.0733], ["O", 0.6084, 0.907, 0.9368], ["Si", 0.7465, 0.647, 0.8964], ["Si", 0.1183, 0.3093, 0.5262], ["O", 0.4423, 0.3222, 0.8781], ["Al", 0.699, 0.0365, 0.9425], ["Al", 0.7829, 0.9005, 0.1419], ["O", 0.9332, 0.9789, 0.7485], ["O", 0.5973, 0.2299, 0.4062], ["O", 0.4839, 0.7719, 0.7572], ["Si", 0.6502, 0.4738, 0.1742], ["Al", 0.6464, 0.9077, 0.3098], ["O", 0.4233, 0.1462, 0.5192], ["Al", 0.9549, 0.0364, 0.0749], ["O", 0.0988, 0.3442, 0.1203], ["Si", 0.1955, 0.8436, 0.3133], ["N", 0.5285, 0.782, 0.517], ["Al", 0.3961, 0.649, 0.7876], ["N", 0.6519, 0.8295, 0.1695], ["O", 0.8908, 0.1843, 0.8211], ["O", 0.6781, 0.3792, 0.079], ["Al", 0.0843, 0.199, 0.1484], ["O", 0.4132, 0.5455, 0.9074], ["O", 0.7622, 0.2258, 0.2128], ["Al", 0.6008, 0.7923, 0.0307], ["N", 0.9472, 0.682, 0.7595], ["N", 0.2671, 0.0336, 0.5773], ["O", 0.3033, 0.1565, 0.9328], ["O", 0.8166, 0.1328, 0.6221], ["Al", 0.2429, 0.8336, 0.9034], ["Si", 0.3478, 0.4175, 0.9105], ["O", 0.1653, 0.8904, 0.4358], ["O", 0.4588, 0.7423, 0.0616], ["N", 0.8513, 0.5493, 0.936], ["Al", 0.7619, 0.4935, 0.5195], ["Si", 0.0639, 0.9489, 0.7534], ["O", 0.4222, 0.2604, 0.3153], ["O", 0.0824, 0.4356, 0.4999], ["N", 0.6356, 0.5801, 0.5077], ["O", 0.2016, 0.5514, 0.114], ["Al", 0.3635, 0.0254, 0.9908], ["O", 0.1417, 0.054, 0.7815], ["Si", 0.1311, 0.3718, 0.7711], ["O", 0.3691, 0.6133, 0.4566], ["N", 0.7576, 0.5784, 0.1708], ["O", 0.8212, 0.9845, 0.0296], ["Si", 0.2789, 0.2737, 0.3011], ["O", 0.2682, 0.7141, 0.8178], ["Si", 0.8417, 0.0847, 0.745], ["O", 0.3896, 0.1734, 0.7267], ["Al", 0.1081, 0.7034, 0.7607], ["O", 0.0143, 0.8885, 0.0984], ["Al", 0.4859, 0.5458, 0.5278], ["Si", 0.2146, 0.8996, 0.5613], ["O", 0.012, 0.2274, 0.5204], ["O", 0.6842, 0.1616, 0.0167], ["O", 0.687, 0.7712, 0.3722], ["O", 0.2493, 0.4287, 0.8201], ["O", 0.103, 0.2745, 0.8658], ["N", 0.9845, 0.6558, 0.1075], ["N", 0.8766, 0.5612, 0.5832], ["Si", 0.9896, 0.7703, 0.1856], ["Al", 0.9652, 0.2418, 0.9278], ["N", 0.3289, 0.7942, 0.2979], ["N", 0.7701, 0.771, 0.5863], ["Al", 0.1566, 0.1304, 0.903], ["Si", 0.8406, 0.118, 0.2688], ["O", 0.105, 0.8849, 0.6389], ["N", 0.9643, 0.1099, 0.2103], ["O", 0.7878, 0.3516, 0.4804], ["Si", 0.9676, 0.5641, 0.8396], ["Si", 0.3954, 0.0717, 0.6377], ["O", 0.1044, 0.8444, 0.8394], ["Al", 0.7304, 0.7118, 0.2433], ["Al", 0.4918, 0.6012, 0.0226], ["Al", 0.7261, 0.2891, 0.3549], ["N", 0.1433, 0.6295, 0.6297], ["O", 0.4031, 0.5787, 0.6583], ["O", 0.862, 0.7997, 0.2247], ["N", 0.4756, 0.9656, 0.6788], ["Si", 0.2915, 0.047, 0.2206], ["O", 0.7306, 0.6488, 0.7649], ["O", 0.7671, 0.9985, 0.2584], ["Al", 0.1266, 0.6465, 0.0402], ["Si", 0.2868, 0.1237, 0.4704], ["O", 0.2013, 0.9836, 0.9878], ["Al", 0.3986, 0.7567, 0.4292], ["Si", 0.1552, 0.9054, 0.0898], ["O", 0.4907, 0.0849, 0.9028], ["N", 0.3866, 0.9824, 0.1343], ["O", 0.3403, 0.0613, 0.3548], ["Si", 0.5232, 0.347, 0.3715], ["O", 0.0857, 0.6121, 0.9021], ["N", 0.2335, 0.1771, 0.2043], ["N", 0.632, 0.4064, 0.2995], ["O", 0.5558, 0.9979, 0.365], ["N", 0.3224, 0.8032, 0.5736], ["O", 0.1694, 0.3088, 0.6552], ["O", 0.7895, 0.7357, 0.0017], ["N", 0.0463, 0.1332, 0.0083], ["Al", 0.0282, 0.5287, 0.6056], ["Al", 0.2808, 0.6381, 0.579], ["Al", 0.5023, 0.926, 0.8278], ["N", 0.2229, 0.2448, 0.4353], ["Si", 0.6633, 0.7245, 0.5109], ["N", 0.182, 0.9535, 0.2206], ["O", 0.3075, 0.3867, 0.035], ["O", 0.8202, 0.1684, 0.393], ["O", 0.4708, 0.4091, 0.4761], ["N", 0.0176, 0.4553, 0.7574], ["O", 0.8712, 0.2923, 0.0267], ["O", 0.0864, 0.765, 0.2783], ["Al", 0.3604, 0.8201, 0.1468], ["Al", 0.4943, 0.1227, 0.3868], ["O", 0.2626, 0.3991, 0.2562], ["O", 0.7275, 0.0386, 0.8026], ["Al", 0.8693, 0.2223, 0.5247], ["Si", 0.4154, 0.1909, 0.8573], ["Si", 0.8368, 0.6751, 0.6656], ["Si", 0.8553, 0.615, 0.0654], ["Si", 0.2108, 0.4199, 0.1299], ["Si", 0.4582, 0.8312, 0.6294], ["O", 0.3722, 0.9078, 0.8981], ["O", 0.5313, 0.5288, 0.1379]]}, "structure_after_r2scan": {"lattice_angstrom": [[11.715, 0.01, -0.024], [0.01, 11.913, -0.025], [-0.024, -0.025, 12.023]], "sites_fractional": [["O", 0.6088, 0.6458, 0.9475], ["N", 0.2187, 0.7826, 0.0522], ["Si", 0.7506, 0.2676, 0.0764], ["O", 0.6075, 0.9004, 0.9354], ["Si", 0.7423, 0.6379, 0.8946], ["Si", 0.1197, 0.308, 0.5285], ["O", 0.4485, 0.3216, 0.8796], ["Al", 0.678, 0.044, 0.9414], ["Al", 0.7781, 0.9081, 0.1455], ["O", 0.9288, 0.9825, 0.753], ["O", 0.6004, 0.2326, 0.4069], ["O", 0.4844, 0.7662, 0.7518], ["Si", 0.6494, 0.4764, 0.1771], ["Al", 0.6454, 0.9064, 0.3137], ["O", 0.4273, 0.1467, 0.5214], ["Al", 0.9502, 0.0377, 0.071], ["O", 0.0982, 0.3454, 0.1182], ["Si", 0.1955, 0.848, 0.3106], ["N", 0.5262, 0.7816, 0.5132], ["Al", 0.3963, 0.6435, 0.7864], ["N", 0.649, 0.8303, 0.1728], ["O", 0.8868, 0.1897, 0.8204], ["O", 0.6795, 0.3833, 0.082], ["Al", 0.0835, 0.1997, 0.145], ["O", 0.4117, 0.5428, 0.9082], ["O", 0.7646, 0.2296, 0.2146], ["Al", 0.6113, 0.7856, 0.0299], ["N", 0.9434, 0.6793, 0.7636], ["N", 0.2692, 0.035, 0.5766], ["O", 0.3099, 0.1528, 0.93], ["O", 0.8119, 0.1341, 0.6239], ["Al", 0.2443, 0.8349, 0.9015], ["Si", 0.35, 0.4142, 0.9121], ["O", 0.1651, 0.8961, 0.4318], ["O", 0.4619, 0.7419, 0.062], ["N", 0.8507, 0.5467, 0.9384], ["Al", 0.7609, 0.4936, 0.5201], ["Si", 0.0614, 0.9508, 0.7502], ["O", 0.4235, 0.2605, 0.3151], ["O", 0.0825, 0.434, 0.5038], ["N", 0.634, 0.5808, 0.5051], ["O", 0.2063, 0.5508, 0.1091], ["Al", 0.3729, 0.024, 0.9899], ["O", 0.1432, 0.0533, 0.7807], ["Si", 0.132, 0.3677, 0.7717], ["O", 0.363, 0.6135, 0.4568], ["N", 0.7575, 0.5814, 0.1724], ["O", 0.8132, 0.9868, 0.0309], ["Si", 0.2785, 0.2749, 0.3013], ["O", 0.2699, 0.7128, 0.8197], ["Si", 0.8356, 0.0885, 0.7474], ["O", 0.401, 0.1697, 0.7298], ["Al", 0.1069, 0.7007, 0.7638], ["O", 0.0143, 0.89, 0.0944], ["Al", 0.4829, 0.5455, 0.526], ["Si", 0.2105, 0.9032, 0.5585], ["O", 0.0131, 0.2243, 0.524], ["O", 0.6821, 0.1664, 0.0216], ["O", 0.6914, 0.772, 0.3746], ["O", 0.2517, 0.4242, 0.8208], ["O", 0.1053, 0.2709, 0.8652], ["N", 0.9846, 0.6587, 0.1047], ["N", 0.8752, 0.5605, 0.5855], ["Si", 0.9897, 0.7739, 0.1808], ["Al", 0.9655, 0.2414, 0.927], ["N", 0.3299, 0.7961, 0.2962], ["N", 0.7645, 0.7721, 0.5951], ["Al", 0.1597, 0.1262, 0.9033], ["Si", 0.8421, 0.1196, 0.2694], ["O", 0.0965, 0.8945, 0.6316], ["N", 0.9643, 0.1098, 0.2061], ["O", 0.7895, 0.3516, 0.4821], ["Si", 0.9663, 0.5609, 0.8407], ["Si", 0.3999, 0.0703, 0.6385], ["O", 0.1057, 0.8447, 0.8315], ["Al", 0.7323, 0.7144, 0.2458], ["Al", 0.4878, 0.5999, 0.0252], ["Al", 0.73, 0.2922, 0.3552], ["N", 0.1396, 0.6307, 0.6325], ["O", 0.401, 0.5771, 0.6567], ["O", 0.8617, 0.8037, 0.2208], ["N", 0.4769, 0.9608, 0.679], ["Si", 0.2941, 0.0493, 0.2198], ["O", 0.726, 0.6368, 0.7647], ["O", 0.7647, 0.0021, 0.2615], ["Al", 0.1286, 0.6471, 0.0384], ["Si", 0.2893, 0.1248, 0.4709], ["O", 0.2035, 0.9828, 0.9845], ["Al", 0.3952, 0.7552, 0.4274], ["Si", 0.1571, 0.9072, 0.0874], ["O", 0.5044, 0.0882, 0.9116], ["N", 0.39, 0.9837, 0.1339], ["O", 0.3413, 0.0635, 0.3549], ["Si", 0.5239, 0.3485, 0.3715], ["O", 0.0864, 0.6114, 0.9021], ["N", 0.2341, 0.1788, 0.2042], ["N", 0.6332, 0.4083, 0.3006], ["O", 0.5569, 0.9983, 0.3703], ["N", 0.3173, 0.8035, 0.5721], ["O", 0.1727, 0.307, 0.656], ["O", 0.7796, 0.7324, 0.9998], ["N", 0.0466, 0.1318, 0.0063], ["Al", 0.0267, 0.5269, 0.6083], ["Al", 0.2772, 0.6395, 0.5792], ["Al", 0.5065, 0.9068, 0.8216], ["N", 0.224, 0.246, 0.4355], ["Si", 0.6637, 0.7252, 0.5126], ["N", 0.1829, 0.9559, 0.2173], ["O", 0.3106, 0.3819, 0.0355], ["O", 0.8242, 0.1697, 0.3929], ["O", 0.4674, 0.4088, 0.4744], ["N", 0.018, 0.4527, 0.7592], ["O", 0.8738, 0.2933, 0.028], ["O", 0.086, 0.769, 0.2746], ["Al", 0.3657, 0.8217, 0.1473], ["Al", 0.4978, 0.1244, 0.3891], ["O", 0.2626, 0.4001, 0.2554], ["O", 0.7195, 0.0457, 0.8052], ["Al", 0.8678, 0.221, 0.5266], ["Si", 0.4251, 0.1895, 0.8596], ["Si", 0.8324, 0.6733, 0.6673], ["Si", 0.8535, 0.6155, 0.065], ["Si", 0.2129, 0.4194, 0.1285], ["Si", 0.4564, 0.8292, 0.625], ["O", 0.3759, 0.9088, 0.8946], ["O", 0.5272, 0.5294, 0.141]]}, "run_times": ["r²SCAN and HSE06 on the channel's crystal in our DFT code (8 atoms): 49 s on 16 vCPUs (AMD EPYC).", "melt, quench and vibrations of the glass with PET-MAD, 6 runs (126 atoms): 1,967 to 2,327 s each on 4 vCPUs (Intel Xeon).", "r²SCAN relaxation of the glass in our DFT code, 6 runs (126 atoms): 115 to 253 s each on 16 vCPUs (AMD EPYC, Intel Xeon).", "levels of the glass in our DFT code, once with HSE06 and twice with dielectric-dependent PBE0, 6 runs (126 atoms): 173 to 290 s each on 16 vCPUs (AMD EPYC, Intel Xeon).", "melt and quench of the insulator on the channel with PET-MAD, 10 runs (250 atoms): 759 to 1,618 s each on 16 vCPUs (AMD EPYC, Intel Xeon).", "r²SCAN relaxation of the stack in our DFT code, 10 runs (250 atoms): 157 to 371 s each on 16 vCPUs (AMD EPYC, Intel Xeon)."]}